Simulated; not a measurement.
{"formula": "RhIrPd", "space_group": "P-3m1", "property": "band gap", "method": {"name": "HSE06, without phonons or spin–orbit coupling", "program": "dft", "known_error": "In our tests HSE06 closed several narrow gaps, of up to 0.3 eV, and an optical one of 0.75 eV. A zero can also be false where the real crystal has a lower symmetry."}, "values": {"band_gap_eV": 0.0, "band_gap_with_spin_orbit_eV": null}, "structure": {"cell": {"a": 2.719, "c": 13.355}, "sites": [["Rh", "2c", 0, 0, 0.2448], ["Ir", "2d", "1/3", "2/3", 0.0823], ["Pd", "2d", "1/3", "2/3", 0.5864]], "relaxed_in": "r²SCAN", "starting_structure": "a calculated one from the Alexandria database"}, "ground_state": {"method": "r²SCAN", "program": "dft", "energy_above_hull_meV_per_atom": 29, "band_gap_eV": 0.0, "band_gap_with_spin_orbit_eV": 0.0, "magnetic_order": "none"}, "notes_on_the_results": {"notes": ["HSE06 with spin–orbit coupling wasn't run, since so plain a metal would have no gap with it either."]}, "run_times": {"this_property": ["HSE06 single point with band energies (6 atoms, 200 k-points, bands at 8 k-points): 17 s on 16 vCPUs (AMD EPYC)."]}}